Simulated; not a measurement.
{"formula": "CuSiO3", "space_group": "R-3", "property": "electric field gradients and quadrupole couplings", "method": {"name": "r²SCAN", "program": "dft", "known_error": "In our tests on 74 crystals, none a known magnet or with a U, 83 quadrupole couplings lay typically 10% from the measured ones, but small ones can be far off, and in four salts with nearly degenerate d orbitals Fe's Mössbauer splittings were mostly 1.6 to 3 times too large."}, "notes": ["The gradients are for atoms at rest. Vzz is the tensor's principal value of largest size. A coupling is the size of eQVzz/h, for the isotope's tabulated quadrupole moment Q (Stone, IAEA, INDC(NDS)-0833, 2021). A site's number counts its element's sites in the structure's order.", "The gradients are those of the magnetic state, whose order, uneven filling of the orbitals or slight distortion can give a site a gradient or an asymmetry that the structure's symmetry forbids. Where it makes a site's atoms differ, the largest is given. An NQR line leaves out the hyperfine field of that order, which would split it.", "The remaining notes are on the crystal's structure and ground state.", "r²SCAN can choose the wrong magnetic order, or give one to a crystal that really has none."], "caution": "Some of these results are doubtful; see the notes after them.", "values": {"sites": {"Cu": {"Vzz_1e21_V_per_m2": -6.99, "asymmetry": 0.07, "Vzz_axis": "at 82° to its shortest bond (to O)", "isotope": "63Cu", "quadrupole_coupling_size_MHz": 37.2, "highest_NQR_line_MHz": 18.6}, "Si": {"Vzz_1e21_V_per_m2": 1.29, "asymmetry": 0.84}, "O1": {"Vzz_1e21_V_per_m2": -8.96, "asymmetry": 0.04, "isotope": "17O", "quadrupole_coupling_size_MHz": 5.54, "highest_NQR_line_MHz": 1.66}, "O2": {"Vzz_1e21_V_per_m2": -7.06, "asymmetry": 0.42, "isotope": "17O", "quadrupole_coupling_size_MHz": 4.37, "highest_NQR_line_MHz": 1.27}, "O3": {"Vzz_1e21_V_per_m2": 8.26, "asymmetry": 0.54, "isotope": "17O", "quadrupole_coupling_size_MHz": 5.11, "highest_NQR_line_MHz": 1.46}}}, "structure": {"cell": {"a": 14.459, "c": 7.736}, "sites": [["Cu", "18f", 0.0101, 0.4089, 0.4448], ["Si", "18f", 0.0423, 0.825, 0.5373], ["O", "18f", 0.0166, 0.7173, 0.4304], ["O", "18f", 0.0574, 0.5544, 0.3751], ["O", "18f", 0.0707, 0.1817, 0.4154]], "relaxed_in": "r²SCAN", "starting_structure": "a measured one from the Crystallography Open Database"}, "ground_state": {"method": "r²SCAN", "program": "dft", "energy_above_hull_meV_per_atom": 50, "magnetic_order": "antiferromagnetic"}, "notes_on_the_results": {"notes": ["By Löwdin's projections, Cu's d orbitals hold 9.27 electrons, and dxy + dx²−y² − (dxz + dyz)/2 − dz² is −0.59, with z along the axis of Vzz. These counts move charge from anions to cations, so they compare only between sites with like neighbours, and to about 0.03 electron. A positive imbalance makes Vzz more positive, but uneven p orbitals, which aren't counted, often outweigh it.", "Where the asymmetry is near 1, Vzz's sign and axis say little.", "The remaining notes are on the crystal's structure and ground state.", "Without a U, the gap in r²SCAN of a compound with moments on an open d shell can be several times too narrow."]}, "run_times": {"this_property": ["r²SCAN single point with electric field gradients (60 atoms, 54 k-points, spin-polarised): 32 s on 16 vCPUs (AMD EPYC).", "r²SCAN single point (60 atoms, 54 k-points, spin-polarised): 47 s on 16 vCPUs (AMD EPYC).", "Together these used 21 vCPU-minutes."]}}